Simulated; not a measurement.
{"formula": "CaY2Ni9", "space_group": "R-3m", "property": "plasma frequency and Fermi velocity", "method": {"name": "r²SCAN", "program": "The DFT code and BoltzTraP2 26.3.1", "known_error": "In our tests on 28 metals, its plasma frequencies missed the measured ones by 13% in the median and were mostly too high, most of all in the magnets Fe and FeSn, at 1.7 and 2.6 times the measured."}, "notes": ["BoltzTraP2 interpolated the bands from 396 irreducible k-points. The sums over the Fermi surface are at 300 K, without spin–orbit coupling. The plasma frequency is Drude's, unscreened. All electrons are taken to have one mean free path λ, which isn't calculated. Correlations that make electrons heavier are left out.", "These are the figures of the magnetic order that is given, and can change much with that order."], "caution": "The crystal's structure or ground state is in some doubt; see the notes after the results.", "values": {"plasma_frequency_eV": 2.91, "rms_fermi_velocity_1e5_m_per_s": 2.58, "resistivity_times_mean_free_path_1e-16_ohm_m2": 16.3, "lowest_plasma_frequency_eV": 2.34, "highest_plasma_frequency_eV": 3.16, "resistivity_times_mean_free_path_along_best_axis_1e-16_ohm_m2": 14.5, "resistivity_times_mean_free_path_along_worst_axis_1e-16_ohm_m2": 21.7, "spin_polarisation_of_current_percent": -5}, "structure": {"cell": {"a": 4.949, "c": 24.018}, "sites": [["Ca", "3a", 0, 0, 0], ["Y", "6c", 0, 0, 0.138], ["Ni", "3b", 0, 0, 0.5], ["Ni", "6c", 0, 0, 0.3328], ["Ni", "18h", 0.1663, 0.8337, 0.2519]], "relaxed_in": "r²SCAN", "starting_structure": "a calculated one from the Open Quantum Materials Database"}, "ground_state": {"method": "r²SCAN", "program": "dft", "energy_above_hull_meV_per_atom": 22, "magnetic_order": "ferromagnetic"}, "notes_on_the_results": {"notes": ["The plasma frequency is 3.16 eV in the ab plane and 2.34 along c, with a root mean square of 2.91.", "The resistivity times λ is 14.5 × 10⁻¹⁶ Ω m² in the ab plane and 21.7 along c, with a harmonic mean of 16.3.", "The mean plasma frequency is 2.01 eV for the majority spin and 2.10 eV for the minority spin, which add in squares. In these sums the two spins have 0.22 and 0.47 states per eV and atom, with root-mean-square velocities of 3.13 and 2.27 × 10⁵ m/s. With one relaxation time, the current's spin polarisation is 5%, in favour of the minority spin.", "The remaining notes are on the crystal's structure and ground state.", "Another structure of this formula, one built by analogy with a form of Pr₂MgNi₉, in space group R3m, lies 16 meV per atom below the crystal.", "DFT often gives a metal weak moments that the real one lacks, so this one's may not be real."]}, "run_times": {"this_property": ["r²SCAN single point with band energies, 5 runs (12 atoms, 512 k-points, spin-polarised): from 28 s (bands at 58 k-points) to 85 s (bands at 320 k-points) on 16 vCPUs (Intel Xeon), summing to 4.8 min.", "BoltzTraP2, band interpolation and Boltzmann transport, 3 runs (12 atoms): from 6 s (18 bands, 58 irreducible k-points) to 6 s (19 bands, 396 irreducible k-points) on 4 vCPUs (AMD EPYC), summing to 18 s.", "Together these used 77 vCPU-minutes."]}}